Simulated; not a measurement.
{"formula": "BeAl6O10", "space_group": "P2_1/c", "property": "relaxed structure and ground state", "method": {"name": "HSE06", "program": "VASP 6.6.1", "in_general": "The crystal is relaxed with density functional theory in VASP, a plane-wave PAW code, using HSE06, a hybrid functional with a quarter of exact exchange at short range, with spin. DFT starts from a learned potential's guess (PET-MAD or PET-OMat) where that lies near the starting structure, and from the starting structure too where the guess goes far. A few collinear magnetic orders are tried wherever a moment survives, and the relaxation keeps the starting symmetry unless such an order lowers it. All this is at 0 K, for perfectly ordered crystals, without zero-point energy, spin–orbit coupling, a Hubbard U or long-range dispersion forces. VASP gives the energies, forces and stresses, and our own optimiser moves the atoms and the cell, with the stress corrected for the finite cutoff."}, "structure": {"cell": {"a": 8.906, "b": 13.803, "c": 9.54, "beta": 90.03}, "sites": [["Be", "4e", 0.1561, 0.1451, 0.1254], ["Be", "4e", 0.344, 0.6461, 0.3732], ["Al", "4e", 0.0585, 0.1495, 0.4587], ["Al", "4e", 0.1227, 0.6407, 0.5451], ["Al", "4e", 0.1295, 0.5415, 0.28], ["Al", "4e", 0.1299, 0.7485, 0.2944], ["Al", "4e", 0.1401, 0.5419, 0.8068], ["Al", "4e", 0.1451, 0.1554, 0.79], ["Al", "4e", 0.354, 0.655, 0.039], ["Al", "4e", 0.3653, 0.0398, 0.0302], ["Al", "4e", 0.3658, 0.0427, 0.5579], ["Al", "4e", 0.3702, 0.2484, 0.0453], ["Al", "4e", 0.3768, 0.1406, 0.2947], ["Al", "4e", 0.4434, 0.6489, 0.7055], ["O", "4e", 0.0005, 0.0591, 0.8516], ["O", "4e", 0.0046, 0.7431, 0.6313], ["O", "4e", 0.0078, 0.0499, 0.3621], ["O", "4e", 0.0088, 0.6555, 0.8692], ["O", "4e", 0.0196, 0.6467, 0.3767], ["O", "4e", 0.2415, 0.6488, 0.7109], ["O", "4e", 0.245, 0.0556, 0.7094], ["O", "4e", 0.2451, 0.1501, 0.9706], ["O", "4e", 0.2442, 0.238, 0.2055], ["O", "4e", 0.2485, 0.556, 0.4473], ["O", "4e", 0.2489, 0.0539, 0.1994], ["O", "4e", 0.2535, 0.6512, 0.2187], ["O", "4e", 0.2552, 0.7386, 0.4547], ["O", "4e", 0.2588, 0.552, 0.9605], ["O", "4e", 0.2602, 0.1499, 0.4607], ["O", "4e", 0.4803, 0.1487, 0.1281], ["O", "4e", 0.492, 0.1533, 0.6202], ["O", "4e", 0.4935, 0.5498, 0.608], ["O", "4e", 0.4955, 0.2431, 0.3829], ["O", "4e", 0.4975, 0.5594, 0.1046]], "relaxed_in": "HSE06", "starting_structure": "a measured one from the Crystallography Open Database", "before_relaxation": {"space_group": "P2_1/c", "cell": {"a": 8.924, "b": 13.812, "c": 9.548, "beta": 90.03}, "sites": [["Be", "4e", 0.1557, 0.1441, 0.1254], ["Be", "4e", 0.3444, 0.645, 0.3722], ["Al", "4e", 0.0586, 0.1494, 0.4588], ["Al", "4e", 0.1229, 0.6407, 0.5451], ["Al", "4e", 0.1289, 0.5412, 0.2797], ["Al", "4e", 0.1301, 0.7484, 0.2944], ["Al", "4e", 0.1405, 0.542, 0.8074], ["Al", "4e", 0.1456, 0.1559, 0.7904], ["Al", "4e", 0.3535, 0.6554, 0.0389], ["Al", "4e", 0.3653, 0.0397, 0.0301], ["Al", "4e", 0.3657, 0.0426, 0.5586], ["Al", "4e", 0.3702, 0.2484, 0.0456], ["Al", "4e", 0.3768, 0.1405, 0.2951], ["Al", "4e", 0.4433, 0.6489, 0.7055], ["O", "4e", 0.0005, 0.059, 0.852], ["O", "4e", 0.0046, 0.7432, 0.6312], ["O", "4e", 0.008, 0.0497, 0.3624], ["O", "4e", 0.0087, 0.6556, 0.8692], ["O", "4e", 0.02, 0.6464, 0.3767], ["O", "4e", 0.2416, 0.6487, 0.7108], ["O", "4e", 0.245, 0.0557, 0.7097], ["O", "4e", 0.2454, 0.1501, 0.9704], ["O", "4e", 0.2447, 0.2379, 0.206], ["O", "4e", 0.2482, 0.5555, 0.4472], ["O", "4e", 0.2492, 0.0535, 0.1999], ["O", "4e", 0.2531, 0.651, 0.2179], ["O", "4e", 0.2548, 0.7387, 0.4546], ["O", "4e", 0.259, 0.552, 0.961], ["O", "4e", 0.2604, 0.1498, 0.461], ["O", "4e", 0.4797, 0.1485, 0.1285], ["O", "4e", 0.4919, 0.1533, 0.6204], ["O", "4e", 0.4936, 0.5497, 0.608], ["O", "4e", 0.4957, 0.2431, 0.3832], ["O", "4e", 0.4972, 0.5592, 0.1052]]}}, "values": {"volume_Å3_per_atom": 8.62, "density_g_per_cm3": 3.75, "formation_energy_eV_per_atom": -3.118, "magnetic_order": "none"}, "measured": ["The calculation began from the structure of COD 1531069 (Alimpiev et al., Journal of Crystal Growth, 2002)."], "notes_on_the_results": {"notes": ["Relaxed BeAl₆O₁₀: space group P2_1/c, 136 atoms in the primitive cell, 8.62 Å³ per atom, 3.75 g/cm³", "Neighbours: Be1 and Be2 have 4 O at 1.56 to 1.69 Å [BeO₄ tetrahedron, angles 97 to 122°]. Al1 and Al12 have 4 O at 1.71 to 1.80 Å [AlO₄ tetrahedron, angles 106 to 117°]. Al2, Al3, Al4, Al8, Al10 and Al11 have 6 O at 1.82 to 2.04 Å [AlO₆ octahedron, uneven bonds, angles 79 to 104°]. Al5, Al6, Al7 and Al9 have 6 O at 1.81 to 2.05 Å [AlO₆ octahedron, uneven bonds, angles 77 to 105°]. O1, O2, O4, O17, O19 and O20 have 4 Al at 1.75 to 2.05 Å. O3 and O18 have 3 Al at 1.71 to 1.84 Å. O5, O8, O9, O10, O11, O12, O13 and O16 have 1 Be at 1.56 to 1.69 Å and 3 Al at 1.84 to 2.04 Å. O6 and O15 have 4 Al at 1.80 to 1.98 Å. O7 and O14 have 3 Al at 1.81 to 1.86 Å. The shortest Be–Al distance is 2.49 Å and Al–Al 2.70 Å.", "Formation energy: −3.118 eV per atom, from hcp Be (space group P6_3/mmc), fcc Al (space group Fm-3m) and O₂ molecules.", "Magnetism: no moments.", "r²SCAN had relaxed the crystal to 8.65 Å³ per atom.", "Band gap (HSE06): no result, since the search for the band edges couldn't be completed."]}, "run_times": {"this_calculation": ["The learned potential PET-MAD, first guess at the structure, which DFT may not use (136 atoms): 37 s on 4 vCPUs (AMD EPYC).", "VASP, r²SCAN single point, 4 runs (136 atoms): from 7.3 min (1 k-point) to 3.5 h (24 k-points) on 16 vCPUs (AMD EPYC), summing to 5.4 h.", "The learned potential PET-OMat, finite-difference Hessian to precondition DFT's relaxation, 2 runs (136 atoms): 85 s to 1.8 min each on 4 vCPUs (AMD EPYC).", "VASP, r²SCAN relaxation (136 atoms, 4 k-points, 2 steps): 24 min on 32 vCPUs (Intel Xeon).", "VASP, HSE06 relaxation (136 atoms, 1 k-point, 4 steps): 68 min on 32 vCPUs (AMD EPYC).", "VASP, r²SCAN single point with band energies (136 atoms, 8 k-points, bands at 70 k-points): 4.1 h on 16 vCPUs (AMD EPYC).", "Together these used 201 vCPU-hours."]}}